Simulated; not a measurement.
{"formula": "Rb6Sn2S7", "space_group": "P2_12_12_1", "property": "Mössbauer parameters", "of": {"nucleus": "119Sn"}, "method": {"name": "r²SCAN+rVV10", "program": "dft", "known_error": "In our tests its isomer shifts missed 27 measured ones by 0.12 mm/s on average, and its splittings were typically a quarter off, and too large for tin(II)."}, "notes": ["The parameters are for atoms at rest. Velocities are for the γ ray of 23.87 keV. The splitting has the sign of eQVzz, for the excited level's tabulated quadrupole moment Q of −132 mb (Stone, IAEA, INDC(NDS)-0833, 2021). A site's number counts its element's sites in the structure's order.", "The isomer shift is against CaSnO₃ or SnO₂, from the density at the nucleus by a straight line that is fitted to the measured shifts of 27 sites. How well it ranks similar crystals hasn't been tested.", "Spin–orbit coupling is left out, which can move the gradients at and beside Sn. In our tests it moved some heavy elements' by next to nothing, and Bi's in Bi₂Se₃ by over half.", "The remaining notes are on the crystal's structure and ground state.", "The gap in r²SCAN+rVV10 is typically 20 to 30% too narrow, by our tests."], "structure": {"cell": {"a": 9.849, "b": 13.446, "c": 14.83}, "sites": [["Rb", "4a", 0.0277, 0.1656, 0.1898], ["Rb", "4a", 0.0674, 0.8169, 0.8817], ["Rb", "4a", 0.1414, 0.656, 0.6432], ["Rb", "4a", 0.154, 0.568, 0.0868], ["Rb", "4a", 0.2251, 0.8701, 0.4315], ["Rb", "4a", 0.245, 0.1177, 0.6202], ["Sn", "4a", 0.0754, 0.3924, 0.862], ["Sn", "4a", 0.1194, 0.3966, 0.3801], ["S", "4a", 0.0223, 0.5053, 0.4897], ["S", "4a", 0.021, 0.417, 0.2366], ["S", "4a", 0.0937, 0.3245, 0.0083], ["S", "4a", 0.107, 0.229, 0.433], ["S", "4a", 0.1317, 0.5729, 0.8621], ["S", "4a", 0.1569, 0.8993, 0.6801], ["S", "4a", 0.2034, 0.2992, 0.7565]], "relaxed_in": "r²SCAN+rVV10", "starting_structure": "a calculated one from the Materials Project"}, "values": {"sites": {"Sn1": {"isomer_shift_mm_per_s": 1.25, "quadrupole_splitting_mm_per_s": -0.99, "Vzz_1e21_V_per_m2": 12.0, "asymmetry": 0.12, "Vzz_axis": "towards a neighbouring S"}, "Sn2": {"isomer_shift_mm_per_s": 1.27, "quadrupole_splitting_mm_per_s": -0.99, "Vzz_1e21_V_per_m2": 11.5, "asymmetry": 0.45, "Vzz_axis": "towards a neighbouring S"}}, "mean_isomer_shift_mm_per_s": 1.26}, "ground_state": {"method": "r²SCAN+rVV10", "program": "dft", "energy_above_hull_meV_per_atom": 0, "magnetic_order": "none"}, "notes_on_the_results": {"notes": ["By Löwdin's projections, Sn1's valence shell holds 1.14 s and 2.06 p electrons, of which the p orbital along the axis of Vzz holds 0.67 electrons, and the two across it 0.69 each on average; Sn2's valence shell holds 1.15 s and 2.08 p electrons, of which the p orbital along the axis of Vzz holds 0.68 electrons, and the two across it 0.70 each on average. These counts move charge from anions to cations, so they compare only between sites with like neighbours, and to about 0.03 electron. In our tests an imbalance of under 0.2 electron followed the gradient poorly. In a few test crystals an s electron was worth about +3.6 mm/s of shift, and a p electron −0.4."]}, "run_times": {"this_property": ["r²SCAN+rVV10 single point with electric field gradients (60 atoms, 24 k-points): 1.8 min on 16 vCPUs (Intel Xeon).", "r²SCAN+rVV10 single point (60 atoms, 24 k-points): 2.6 min on 16 vCPUs (Intel Xeon).", "Together these used 70 vCPU-minutes."]}}